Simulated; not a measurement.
{"formula": "KH2PO4", "space_group": "Fdd2", "property": "Raman spectrum", "method": {"name": "harmonic modes at Γ, from force constants, Born charges and Raman tensors by perturbation theory in r²SCAN, with Placzek's formula for a powder's areas at 532 nm and 300 K, off resonance", "program": "The DFT code, with our own scripts for the modes, their symmetries and their areas", "known_error": "In our tests on 40 insulators, half of 110 measured Raman lines were met within 1.4%, and nine in ten within 7%; the line of largest area was the one that is measured strongest in 8 of 10 crystals (whose spectra we took from memory), and no efficiency was set against a measured one."}, "notes": ["Strongest means of largest area. Widths aren't calculated, and a narrow line may stand taller.", "Only a few kinds of bond are examined in naming a mode's motion, so it may also stretch others.", "Stability away from Γ wasn't calculated.", "The remaining notes are on the crystal's structure and ground state.", "The gap in r²SCAN is typically 20 to 30% too narrow, by our tests."], "caution": "Some of these results are doubtful; see the notes after them.", "structure": {"cell": {"a": 10.597, "b": 10.522, "c": 6.948}, "sites": [["K", "8a", 0, 0, 0], ["H", "16b", 0.0351, 0.184, 0.6171], ["P", "8a", 0, 0, 0.4805], ["O", "16b", 0.034, 0.3851, 0.1184], ["O", "16b", 0.1161, 0.0343, 0.3652]], "relaxed_in": "r²SCAN", "starting_structure": "a measured one from the Crystallography Open Database"}, "values": {"lines_allowed_by_symmetry": 45, "strongest_line_cm-1": 2460, "strongest_line_percent_of_area": 25, "strongest_line_efficiency_1e-9_per_cm_per_sr": 46, "total_efficiency_1e-9_per_cm_per_sr": 180, "lines": [{"frequency_cm-1": 95, "symmetry": "B1", "area_percent_of_strongest": 3, "kinetic_energy_and_motion": "O 90%; turns H₂PO₄ groups"}, {"frequency_cm-1": 102, "symmetry": "B2", "area_percent_of_strongest": 1, "kinetic_energy_and_motion": "O 75%, K 15%; turns H₂PO₄ groups"}, {"frequency_cm-1": 109, "symmetry": "A2", "area_percent_of_strongest": "<1", "kinetic_energy_and_motion": "O 41%, K 37%, P 21%; shifts H₂PO₄ groups"}, {"frequency_cm-1": 115, "symmetry": "B2", "area_percent_of_strongest": 3, "kinetic_energy_and_motion": "K 95%"}, {"frequency_cm-1": 118, "symmetry": "B1", "area_percent_of_strongest": "<1", "kinetic_energy_and_motion": "K 95%"}, {"frequency_cm-1": 125, "symmetry": "B1", "area_percent_of_strongest": "<1", "kinetic_energy_and_motion": "K 73%, O 19%"}, {"frequency_cm-1": 126, "symmetry": "B2", "area_percent_of_strongest": "<1", "kinetic_energy_and_motion": "K 56%, O 34%"}, {"frequency_cm-1": 156, "symmetry": "A2", "area_percent_of_strongest": 1, "kinetic_energy_and_motion": "K 63%, O 27%"}, {"frequency_cm-1": 160, "symmetry": "A1", "area_percent_of_strongest": 1, "kinetic_energy_and_motion": "K 70%, O 22%"}, {"frequency_cm-1": 176, "symmetry": "B2", "area_percent_of_strongest": 2, "kinetic_energy_and_motion": "O 96%; turns H₂PO₄ groups"}, {"frequency_cm-1": 201, "symmetry": "B1", "area_percent_of_strongest": "<1", "kinetic_energy_and_motion": "O 58%, P 40%; shifts H₂PO₄ groups"}, {"frequency_cm-1": 210, "symmetry": "A2", "area_percent_of_strongest": "<1", "kinetic_energy_and_motion": "O 97%; turns H₂PO₄ groups"}, {"frequency_cm-1": 216, "symmetry": "B1", "area_percent_of_strongest": "<1", "kinetic_energy_and_motion": "O 95%; turns H₂PO₄ groups"}, {"frequency_cm-1": 251, "symmetry": "A1", "area_percent_of_strongest": 1, "kinetic_energy_and_motion": "O 93%; turns H₂PO₄ groups"}, {"frequency_cm-1": 265, "symmetry": "B2", "area_percent_of_strongest": "<1", "kinetic_energy_and_motion": "O 76%, P 17%; shifts H₂PO₄ groups"}, {"frequency_cm-1": 354, "symmetry": "A1", "area_percent_of_strongest": 9, "kinetic_energy_and_motion": "O 95%; bends H₂PO₄ groups"}, {"frequency_cm-1": 358, "symmetry": "A2", "area_percent_of_strongest": "<1", "kinetic_energy_and_motion": "O 98%; bends H₂PO₄ groups"}, {"frequency_cm-1": 388, "symmetry": "A1", "area_percent_of_strongest": 7, "kinetic_energy_and_motion": "O 94%; bends H₂PO₄ groups"}, {"frequency_cm-1": 470, "symmetry": "A2", "area_percent_of_strongest": 11, "kinetic_energy_and_motion": "O 92%; bends H₂PO₄ groups"}, {"frequency_cm-1": 475, "symmetry": "B2", "area_percent_of_strongest": 5, "kinetic_energy_and_motion": "O 64%, P 30%; bends H₂PO₄ groups"}, {"frequency_cm-1": 502, "symmetry": "A1", "area_percent_of_strongest": 5, "kinetic_energy_and_motion": "O 78%, P 21%; bends H₂PO₄ groups"}, {"frequency_cm-1": 514, "symmetry": "B1", "area_percent_of_strongest": 3, "kinetic_energy_and_motion": "O 75%, P 21%; bends H₂PO₄ groups"}, {"frequency_cm-1": 521, "symmetry": "B2", "area_percent_of_strongest": 2, "kinetic_energy_and_motion": "O 74%, P 22%; bends H₂PO₄ groups"}, {"frequency_cm-1": 554, "symmetry": "A2", "area_percent_of_strongest": 4, "kinetic_energy_and_motion": "O 77%, P 20%; bends H₂PO₄ groups"}, {"frequency_cm-1": 568, "symmetry": "B1", "area_percent_of_strongest": 4, "kinetic_energy_and_motion": "O 83%; bends H₂PO₄ groups"}, {"frequency_cm-1": 860, "symmetry": "A2", "area_percent_of_strongest": "<1", "kinetic_energy_and_motion": "O 88%; stretches P–O symmetrically"}, {"frequency_cm-1": 894, "symmetry": "A1", "area_percent_of_strongest": 73, "kinetic_energy_and_motion": "O 89%; stretches P–O symmetrically"}, {"frequency_cm-1": 923, "symmetry": "B2", "area_percent_of_strongest": 3, "kinetic_energy_and_motion": "O 57%, P 34%; stretches P–O antisymmetrically"}, {"frequency_cm-1": 944, "symmetry": "B1", "area_percent_of_strongest": 2, "kinetic_energy_and_motion": "O 58%, P 39%; stretches P–O antisymmetrically"}, {"frequency_cm-1": 987, "symmetry": "A1", "area_percent_of_strongest": 35, "kinetic_energy_and_motion": "O 47%, P 27%, H 26%; stretches P–O symmetrically"}, {"frequency_cm-1": 1022, "symmetry": "A2", "area_percent_of_strongest": 2, "kinetic_energy_and_motion": "H 88%; bends H₂PO₄ groups"}, {"frequency_cm-1": 1058, "symmetry": "A1", "area_percent_of_strongest": 8, "kinetic_energy_and_motion": "H 72%, O 23%; bends H₂PO₄ groups"}, {"frequency_cm-1": 1065, "symmetry": "B2", "area_percent_of_strongest": 2, "kinetic_energy_and_motion": "H 86%; bends H₂PO₄ groups"}, {"frequency_cm-1": 1065, "symmetry": "B1", "area_percent_of_strongest": 2, "kinetic_energy_and_motion": "H 93%; bends H₂PO₄ groups"}, {"frequency_cm-1": 1084, "symmetry": "A2", "area_percent_of_strongest": "<1", "kinetic_energy_and_motion": "O 62%, P 28%; stretches P–O symmetrically"}, {"frequency_cm-1": 1119, "symmetry": "B1", "area_percent_of_strongest": 2, "kinetic_energy_and_motion": "O 52%, P 42%; stretches P–O antisymmetrically"}, {"frequency_cm-1": 1129, "symmetry": "B2", "area_percent_of_strongest": "<1", "kinetic_energy_and_motion": "O 55%, P 38%; stretches P–O antisymmetrically"}, {"frequency_cm-1": 1310, "symmetry": "A1", "area_percent_of_strongest": 1, "kinetic_energy_and_motion": "H 95%; bends H₂PO₄ groups"}, {"frequency_cm-1": 1313, "symmetry": "A2", "area_percent_of_strongest": 1, "kinetic_energy_and_motion": "H 95%; bends H₂PO₄ groups"}, {"frequency_cm-1": 1333, "symmetry": "B1", "area_percent_of_strongest": "<1", "kinetic_energy_and_motion": "H 88%; bends H₂PO₄ groups"}, {"frequency_cm-1": 1339, "symmetry": "B2", "area_percent_of_strongest": "<1", "kinetic_energy_and_motion": "H 90%; bends H₂PO₄ groups"}, {"frequency_cm-1": 2456, "symmetry": "B1", "area_percent_of_strongest": 8, "kinetic_energy_and_motion": "H 92%; stretches O–H"}, {"frequency_cm-1": 2457, "symmetry": "B2", "area_percent_of_strongest": 13, "kinetic_energy_and_motion": "H 91%; stretches O–H"}, {"frequency_cm-1": 2460, "symmetry": "A1", "area_percent_of_strongest": 100, "kinetic_energy_and_motion": "H 91%; stretches O–H"}, {"frequency_cm-1": 2609, "symmetry": "A2", "area_percent_of_strongest": 73, "kinetic_energy_and_motion": "H 93%; stretches O–H"}], "optical_modes_by_where_symmetry_allows_them": {"Raman": "11A2", "Raman and infrared": "10A1 + 12B1 + 12B2"}, "mean_electronic_permittivity": 2.24}, "measured": ["Measured on KH2PO4 (I-42d): electronic permittivity 2.16 (single crystal, at 500 nm, along c, square of index near 500 nm, not long-wavelength limit)."], "ground_state": {"method": "r²SCAN", "program": "dft", "energy_above_hull_meV_per_atom": 0, "magnetic_order": "none"}, "notes_on_the_results": {"notes": ["The line at 894 cm⁻¹ is 73% as strong as the strongest, so the calculation's error could make them change places.", "In the vibration at 2460 cm⁻¹, with the largest move of an atom taken as 0.1 Å, the first-order changes of length include +0.11 Å for O–H (1.03 Å long).", "For the three strongest lines, the sites with at least 15% of the kinetic energy are: H (91%) in the A1 line at 2460 cm⁻¹; O1 (65%) and O2 (23%) in the A1 line at 894 cm⁻¹; H (93%) in the A2 line at 2609 cm⁻¹. An element's sites are numbered in the structure's order.", "Polar modes are given at their transverse frequencies, with only the Raman area that is scattered within about 15 cm⁻¹ of those. Their longitudinal and oblique waves scatter at other frequencies, up to 2638 cm⁻¹, and are left out of the lines, the total and the shares."]}, "run_times": {"this_property": ["r²SCAN DFPT Γ-point phonons, permittivity and Born charges with their ground state (16 atoms, 45 k-points, further k-points of its own for the field's response): 27 s on 16 vCPUs (AMD EPYC).", "r²SCAN DFPT Raman tensors and χ⁽²⁾ with their ground state (16 atoms, 3×3×3 k-mesh, further k-points of its own for the field's response): 12 s on 16 vCPUs (AMD EPYC).", "Together these used 10 vCPU-minutes."]}}